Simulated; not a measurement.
{"formula": "Cs2Yb2BiAs", "space_group": "P4mm", "property": "Bader charges", "method": {"name": "r²SCAN+rVV10, with Bader's analysis of the density", "program": "our DFT code", "known_error": "In our tests on over 100 crystals, our DFT code's and VASP's mean charges of an element differed by 0.01 e in the median, and by about 0.3 e at most, in perchlorates, where our DFT code's match a calculation with all the electrons."}, "notes": ["A Bader charge is not an oxidation state: in a salt it's usually smaller, and in an alloy it also counts how the atoms share the space.", "Our own script averages the atoms' charges, and gives any maximum of the density on a bond between two like atoms of a non-metal or metalloid to those atoms.", "The values leave out spin–orbit coupling.", "The remaining notes are on the crystal's structure and ground state.", "r²SCAN binds trivalent Yb too weakly, by about 0.6 eV for each Yb atom beyond its usual error, and divalent YbCl₂ by 0.4, in our tests against measurement.", "r²SCAN puts ytterbium's filled 4f states too high, so the real gap may be much wider than r²SCAN's.", "With spin–orbit coupling a gap in r²SCAN+rVV10 is usually too narrow, so it needn't be nearer the real one than the gap without."], "values": {"mean_charges_e": {"Cs": 0.65, "Yb": 1.26, "Bi": -1.87, "As": -1.97}, "mean_basin_volumes_Å3": {"Cs": 43.4, "Yb": 21.0, "Bi": 58.1, "As": 49.2}}, "structure": {"cell": {"a": 5.222, "c": 8.666}, "sites": [["Cs", "1a", 0, 0, 0], ["Cs", "1b", 0.5, 0.5, 0.2586], ["Yb", "2c", 0.5, 0, 0.6509], ["Bi", "1a", 0, 0, 0.4421], ["As", "1b", 0.5, 0.5, 0.8087]], "relaxed_in": "r²SCAN+rVV10", "starting_structure": "a calculated one from the Open Quantum Materials Database"}, "ground_state": {"method": "r²SCAN+rVV10", "program": "our DFT code", "energy_above_hull_meV_per_atom": 69, "magnetic_order": "none"}, "notes_on_the_results": {"notes": ["The remaining notes are on the crystal's structure and ground state.", "Spin–orbit coupling takes the ground state's density of states at the Fermi level from 0.00 to 10.88 per eV per atom."]}, "run_times": {"this_property": ["Our DFT code, r²SCAN+rVV10 single point with Bader charges (6 atoms, 150 k-points): 58 s on 4 vCPUs (Intel Xeon)."]}}